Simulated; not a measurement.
{"formula": "RuIr3Si2", "space_group": "Pmc2_1", "property": "orbital make-up of the electronic states", "method": {"name": "r²SCAN, with Löwdin's projections of the states", "program": "our DFT code", "known_error": "In our tests on 61 crystals, our DFT code and VASP agreed within 0.05 eV on a centre and 1 point on a share nine times in ten, but another choice of orbitals often changes a share by 10 to 60% of itself, and typically moves a centre by 0.1 eV, or by 0.3 for an early metal's d and 0.7 for a metal's p."}, "notes": ["Our DFT code projects the states on free atoms' orbitals, made orthogonal by Löwdin's method, and our own script averages over energy, so counts and shares are approximate.", "A shell's centre is the mean energy of the middle 80% of its filled states, over all its element's atoms, and its marks are the means around their 10% and 90% points. Its count includes its share of the bonds, so a formally empty shell has one too.", "Energies are from the Fermi level, and states are counted down to −12 eV, or −17 for Si 3p. A shell may have gaps between its marks, so its centre is a mean and needn't be a level. Weight in a distant band can pull a mark far out, and the centre too.", "Densities of states are of both spins, and are converged to about 5%, except beside narrow peaks and in dips. Those at the Fermi level are averaged over about 0.1 eV, so beside a steep edge they take in its tail.", "The rest of the states lies in shells that aren't named, such as most elements' outer s, or in no orbital, as between the atoms. Most metals' empty p shells aren't projected on, so their neighbours' counts and shares take in part of that weight.", "These states are calculated without spin–orbit coupling, which would split Ir 5d."], "structure": {"cell": {"a": 3.982, "b": 7.557, "c": 5.313}, "sites": [["Ru", "2a", 0, 0.0463, 0], ["Ir", "2a", 0, 0.3249, 0.3586], ["Ir", "2b", 0.5, 0.1794, 0.6844], ["Ir", "2b", 0.5, 0.4523, 0.045], ["Si", "2a", 0, 0.3466, 0.8159], ["Si", "2b", 0.5, 0.1415, 0.2364]], "relaxed_in": "r²SCAN", "starting_structure": "a calculated one from the Alexandria database"}, "values": {"filled_shells": {"Ru 4d": {"electrons_per_atom": 7.4, "centre_eV": -2.76, "lower_mark_eV": -6.1, "upper_mark_eV": -0.6}, "Ir 5d": {"electrons_per_atom": 8.0, "centre_eV": -3.65, "lower_mark_eV": -6.8, "upper_mark_eV": -1.0}, "Si 3p": {"electrons_per_atom": 2.7, "centre_eV": -5.31, "lower_mark_eV": -8.1, "upper_mark_eV": -1.8}}, "states_at_the_fermi_level_per_eV_per_atom": 0.4, "mean_states_per_eV_per_atom_in_ranges_from_the_fermi_level": {"−1.5 to 0 eV": 0.79, "−0.3 to 0 eV": 0.55, "0 to 0.3 eV": 0.34, "0 to 1.5 eV": 0.44}, "shares_at_the_fermi_level_percent": {"Ir 5d": 51, "Ru 4d": 30, "Si 3p": 9, "the rest": 11}, "states_at_the_fermi_level_per_eV_per_atom_of_its_element": {"Ru 4d": 0.72, "Ir 5d": 0.4, "Si 3p": 0.11}}, "ground_state": {"method": "r²SCAN", "program": "our DFT code", "energy_above_hull_meV_per_atom": 67, "magnetic_order": "none"}, "notes_on_the_results": {"notes": ["Within 1.5 eV of the Fermi level the density of states, per eV and atom and averaged over about 0.1 eV, is highest (1.06) at the lower end of that range. Within 1.5 eV of the Fermi level it is lowest (0.30) at the upper end of that range."]}, "run_times": {"this_property": ["Our DFT code, r²SCAN single point with density of states (12 atoms, 315 k-points, 1,989-point k-mesh for the density of states): 51 s on 16 vCPUs (AMD EPYC)."]}}